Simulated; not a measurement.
{"formula": "Na4Np3TiS8", "space_group": "R-3m", "property": "electric field gradients and quadrupole couplings", "method": {"name": "r²SCAN", "program": "dft", "known_error": "In our tests on 74 crystals, none a known magnet or with a U, 83 quadrupole couplings lay typically 10% from the measured ones, but small ones can be far off, and in four salts with nearly degenerate d orbitals Fe's Mössbauer splittings were mostly 1.6 to 3 times too large."}, "notes": ["The gradients are for atoms at rest. Vzz is the tensor's principal value of largest size. A coupling is the size of eQVzz/h, for the isotope's tabulated quadrupole moment Q (Stone, IAEA, INDC(NDS)-0833, 2021). A site's number counts its element's sites in the structure's order.", "Spin–orbit coupling is left out, which can move the gradients at and beside Np. In our tests it moved some heavy elements' by next to nothing, and Bi's in Bi₂Se₃ by over half.", "The remaining notes are on the crystal's structure and ground state.", "A partly filled 5f shell has several states in r²SCAN, and a calculation can end in one that is up to 0.1 eV per atom above the lowest, with another gap and another ranking of the magnetic orders.", "The ground state's moments on neptunium are the spins alone, without the orbital moments that spin–orbit coupling brings. The real moments on neptunium, and their order, may be quite different, or they may vanish.", "r²SCAN puts the filled 5f levels of neptunium too high and the empty ones too low, which can close a gap, and then makes its magnetic order unreliable.", "r²SCAN can give a metal moments that are too large, or that the real one lacks, and can choose the wrong order."], "caution": "Some of these results are doubtful; see the notes after them.", "structure": {"cell": {"a": 7.958, "c": 19.866}, "sites": [["Na", "3a", 0, 0, 0], ["Na", "9e", 0.5, 0, 0], ["Np", "9d", 0.5, 0, 0.5], ["Ti", "3b", 0, 0, 0.5], ["S", "6c", 0, 0, 0.2456], ["S", "18h", 0.1566, 0.8434, 0.5747]], "relaxed_in": "r²SCAN", "starting_structure": "a calculated one from the Alexandria database"}, "values": {"sites": {"Na1": {"Vzz_1e21_V_per_m2": 0.25, "asymmetry": 0.4, "Vzz_axis": "towards a neighbouring S", "isotope": "23Na", "quadrupole_coupling_size_MHz": 0.618, "highest_NQR_line_MHz": 0.317}, "Na2": {"Vzz_1e21_V_per_m2": -0.23, "asymmetry": 0.34, "isotope": "23Na", "quadrupole_coupling_size_MHz": 0.58, "highest_NQR_line_MHz": 0.295}, "Np": {"Vzz_1e21_V_per_m2": null}, "Ti": {"Vzz_1e21_V_per_m2": 5.21, "asymmetry": 0.86, "isotope": "49Ti", "quadrupole_coupling_size_MHz": 31.1, "highest_NQR_line_MHz": 6.13}, "S1": {"Vzz_1e21_V_per_m2": 0.74, "asymmetry": 0.22, "isotope": "33S", "quadrupole_coupling_size_MHz": 1.25, "highest_NQR_line_MHz": 0.628}, "S2": {"Vzz_1e21_V_per_m2": 3.99, "asymmetry": 0.19, "isotope": "33S", "quadrupole_coupling_size_MHz": 6.69, "highest_NQR_line_MHz": 3.37}}}, "ground_state": {"method": "r²SCAN", "program": "dft", "energy_above_hull_meV_per_atom": 30, "magnetic_order": "ferromagnetic", "kind_of_order_is_decided_in_this_method": false}, "notes_on_the_results": {"notes": ["In 10²¹ V/m², Vzz comes out as +14.6 (asymmetry 0.21) at Np. That isn't given as a value, since the f shell may be partly filled, and this calculation can't be relied on for which of its orbitals are filled.", "At Ti, S1 and S2, a coarser mesh of k-points may change the gradient by up to a quarter, or by 0.04 × 10²¹ V/m² where it is small.", "The gradients are those of the magnetic state, whose order, uneven filling of the orbitals or slight distortion can give a site a gradient or an asymmetry that the structure's symmetry forbids. Where it makes a site's atoms differ, the largest is given. Vzz runs from +12.3 to +14.6 at Np and from +3.21 to +3.99 at S2. An NQR line leaves out the hyperfine field of that order, which would split it.", "Where the asymmetry is near 1, Vzz's sign and axis say little.", "The remaining notes are on the crystal's structure and ground state.", "The magnetic order is undecided, since an order that lay near or below parallel spins in rougher runs has no final run on this structure.", "A distortion to a lower symmetry strains the crystal by up to 0.3% and shifts atoms by up to 0.05 Å, which is averaged out in the structure that is given.", "The ground state's bands, in r²SCAN, touch or overlap only slightly, and that functional can close a real gap.", "Spin–orbit coupling takes the ground state's density of states at the Fermi level from 0.05 to 0.18 per eV per atom."]}, "run_times": {"this_property": ["r²SCAN single point with electric field gradients, with its SCF unconverged, 2 runs (16 atoms, 8×8×8 k-mesh, spin-polarised): 8.9 to 21 min each on 16 vCPUs (Intel Xeon).", "r²SCAN single point with electric field gradients (16 atoms, 8×8×8 k-mesh, spin-polarised): 30 min on 32 vCPUs (Intel Xeon).", "r²SCAN single point with electric field gradients (16 atoms, 240 k-points, spin-polarised): 14 min on 16 vCPUs (Intel Xeon).", "Together these used 27 vCPU-hours."]}}